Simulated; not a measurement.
{"formula": "Ca5Ga2Si", "space_group": "I4/mcm", "property": "Bader charges", "method": {"name": "r²SCAN, with Bader's analysis of the density", "program": "our DFT code", "known_error": "In our tests on over 100 crystals, our DFT code's and VASP's mean charges of an element differed by 0.01 e in the median, and by about 0.3 e at most, in perchlorates, where our DFT code's match a calculation with all the electrons."}, "notes": ["A Bader charge is not an oxidation state: in a salt it's usually smaller, and in an alloy it also counts how the atoms share the space.", "Our own script averages the atoms' charges, and gives any maximum of the density on a bond between two like atoms of a non-metal or metalloid to those atoms.", "Electrons between the atoms, as in an electride, count as an atom's unless the density has a maximum there."], "caution": "The crystal's structure or ground state is in some doubt; see the notes after the results.", "values": {"mean_charges_e": {"Ca": 1.29, "Ga": -1.83, "Si": -2.77}, "mean_basin_volumes_Å3": {"Ca": 17.1, "Ga": 40.2, "Si": 58.9}}, "structure": {"cell": {"a": 7.845, "c": 14.626}, "sites": [["Ca", "4c", 0, 0, 0], ["Ca", "16l", 0.1796, 0.6796, 0.1439], ["Ga", "8h", 0.3899, 0.8899, 0], ["Si", "4a", 0, 0, 0.25]], "relaxed_in": "r²SCAN", "starting_structure": "a calculated one from the Alexandria database"}, "ground_state": {"method": "r²SCAN", "program": "our DFT code", "energy_above_hull_meV_per_atom": 46, "magnetic_order": "ferromagnetic", "kind_of_order_is_decided_in_this_method": false}, "notes_on_the_results": {"notes": ["The remaining notes are on the crystal's structure and ground state.", "The magnetic order is undecided, since the lowest states are too close to rank with confidence. DFT often gives a metal weak moments that the real one lacks, so this one's may not be real."]}, "run_times": {"this_property": ["Our DFT code, r²SCAN single point with Bader charges, 2 runs (16 atoms, 200 k-points, spin-polarised): 58 s to 2.0 min each on 16 vCPUs (AMD EPYC)."]}}